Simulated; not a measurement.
{"material": "Rh(111) on InTaO₄(010) (wolframite structure)", "family": "metal films on oxides and halides", "design": {"metal": "Rh(111)", "substrate": "InTaO4(010)"}, "interface": "Rh(111) on InTaO₄(010) (wolframite structure)", "metal_structure": "fcc", "model": "A clean film on a clean face, at 0 K. It is strained to a common cell with at least six of its atoms to a layer, and never to a smaller one or a multiple of that, even where the two lattices match, so it usually meets the face at many different sites. The work of adhesion is the work to part them, or twice the metal's surface energy if that is less. The contact angle follows from it by the Young–Dupré equation.", "method": "r²SCAN+rVV10 with PAW at 450 eV, in the DFT code. The learned potential PET-MAD searched for the face's reconstruction and the film's placing, and DFT relaxed the lowest that it found, with the ceramic's lower half held and the film's outer layers rigid. There is no dipole correction. Each material's crystal and surface energy, and an insulator's band edges, were calculated once beforehand, and aren't among this design's timed runs.", "check_against_measurements": {"summary": "The work of adhesion was compared with published wetting, mostly read at second hand (Harding 1970, Ogino 1973, Li 1992, Gladkikh 2015, and others). Nearly all is of liquid drops, whose works were divided by 0.78, the median ratio of the liquids' measured tensions to the calculated surface energies. On 46 pairs, changes were 0.73 J/m² off, against 0.84 for predicting none, but changes of substrate alone were no better than predicting none, and Fe, Co and Ni on silica came out about 1 J/m² too low. So the least change is supported only for a change of metal. A single contact angle, fitted to all pairs, does better, at 0.60. Pairs that reacted in the laboratory were left out, though some are allowed here, such as Ti on MgO. The angle was not scored, and the height and the barrier are unchecked. Three pairs that were found later, on Y₂O₃ and BaTiO₃, were missed by 0.4 to 0.6 J/m², and leave those figures nearly as they are. Only 16 of the listed crystals were compared, so the rest are unchecked, as are films of Sb, Bi and compounds.", "properties": {"work of adhesion": {"bar": "missed, with an error in a change of 0.73 J/m² where at most 0.45 was allowed, and 73% of signs right where 80% were needed", "least_change_taken_as_resolved": "0.8 J/m²"}}, "failed": {"a work of adhesion's change between two substrates": "an error in a change of 0.68 J/m², against a bar of 0.45 and 0.60 for predicting no change"}}, "known_limit": "The work to part is the strained film's, while the metal's surface energy is the unstrained one. The contact angle, the cap on the work of adhesion and any interface energy therefore mix the two, and may be biased where the strain changes the film's area by over 5%, as it does in this cell. The size of that bias wasn't calculated.", "warnings": ["There is no Hubbard U, and no spin unless the metal is a magnet, so electrons that pass to the oxide's cations are poorly described."], "work_of_adhesion_J_per_m2": 1.5, "work_to_part_J_per_m2": 1.5, "work_to_part_before_sides_relax_J_per_m2": 2.09, "work_to_part_by_PET_MAD_J_per_m2": 1.0, "given_back_as_sides_relax_J_per_m2": {"film": 0.12, "ceramic": 0.47}, "contact_angle_degrees": 116, "metal_surface_energy_J_per_m2": 2.67, "ceramic_surface_energy_mean_of_both_faces_J_per_m2": 1.17, "first_layer_above_highest_ceramic_atom_angstrom": 2.13, "first_layer_to_nearest_ceramic_atom": {"Rh–O": {"least_angstrom": 2.11, "mean_angstrom": 2.6, "film_atoms": 13, "film_atoms_near_the_least": 6, "near_means_within_angstrom": 0.35}, "Rh–In": {"least_angstrom": 2.6, "mean_angstrom": 3.21, "film_atoms": 13, "film_atoms_near_the_least": 4, "near_means_within_angstrom": 0.35}, "Rh–Ta": {"least_angstrom": 3.5, "mean_angstrom": 3.95, "film_atoms": 13, "film_atoms_near_the_least": 6, "near_means_within_angstrom": 0.35}}, "in_the_top_angstrom_of_a_cell_of_the_bare_face": "2 O and 1 In", "area_angstrom2": 74.7, "film_principal_strains": [-0.0109, -0.0652], "angle_as_laid_between_film_shortest_in_plane_bond_and_face_shortest_repeat_degrees": 8.7, "k_mesh": [4, 3, 1], "electron_barrier_with_HSE06_edges_eV": 2.05, "ceramic_HSE06_gap_on_its_mesh_eV": 5.46, "barrier_range_over_the_middle_atoms_eV": 0.17, "barrier_definition": "The bulk's HSE06 conduction edge, lined up on the electrostatic potential at the slab's middle atoms, less the slab's r²SCAN+rVV10 Fermi level. The range is the span of those atoms' line-ups. That span is between single sites of a thin, relaxed slab, and isn't the mean's error. In 173 test designs the innermost atoms alone moved the mean by at most about 0.25 eV.", "bulk_HSE06_and_r2SCAN_edges_seconds_on_16_CPUs": 35, "crystals": ["InTaO₄ is indexed in P2/c, with a = 4.831 Å, b = 5.777 Å, c = 5.155 Å, β = 91.3°, as DFT relaxed it. It started from the Crystallography Open Database's entry 4329321, which PET-MAD relaxed first."], "structure_relaxed_by_PET_MAD": {"cell_angstrom": [[-5.045, -4.83, 0.0], [5.374, -9.66, 0.0], [0.0, 0.0, 30.066]], "elements": ["O", "O", "O", "O", "O", "O", "In", "In", "In", "Ta", "Ta", "Ta", "O", "O", "O", "O", "O", "O", "O", "O", "O", "O", "O", "O", "Ta", "Ta", "Ta", "In", "In", "In", "O", "O", "O", "O", "O", "O", "O", "O", "O", "O", "O", "O", "In", "In", "In", "Ta", "Ta", "Ta", "O", "O", "O", "O", "O", "O", "O", "O", "O", "O", "O", "O", "Ta", "Ta", "Ta", "In", "In", "In", "O", "O", "O", "O", "O", "O", "Rh", "Rh", "Rh", "Rh", "Rh", "Rh", "Rh", "Rh", "Rh", "Rh", "Rh", "Rh", "Rh", "Rh", "Rh", "Rh", "Rh", "Rh", "Rh", "Rh", "Rh", "Rh", "Rh", "Rh", "Rh", "Rh", "Rh", "Rh", "Rh", "Rh", "Rh", "Rh", "Rh", "Rh", "Rh", "Rh", "Rh", "Rh", "Rh", "Rh", "Rh", "Rh", "Rh", "Rh", "Rh", "Rh", "Rh", "Rh", "Rh", "Rh", "Rh", "Rh"], "positions_angstrom": [[-2.074, -8.403, 5.5], [-2.184, -3.574, 5.5], [3.08, -8.403, 5.5], [-0.171, -6.083, 5.501], [-0.28, -1.253, 5.501], [-0.061, -10.913, 5.501], [1.401, -4.828, 6.025], [-3.754, -4.828, 6.025], [1.51, -9.658, 6.025], [-1.123, -7.243, 6.626], [-1.232, -2.413, 6.626], [-1.013, -12.073, 6.626], [0.352, -3.476, 7.151], [0.571, -13.135, 7.151], [0.461, -8.306, 7.151], [-2.707, -6.182, 7.151], [2.557, -11.011, 7.151], [2.448, -6.182, 7.151], [-0.166, -6.201, 8.292], [-0.276, -1.372, 8.292], [-0.057, -11.031, 8.292], [-2.081, -8.287, 8.292], [-2.19, -3.458, 8.292], [3.074, -8.287, 8.292], [-3.701, -7.245, 8.741], [1.563, -12.075, 8.741], [1.454, -7.245, 8.741], [-1.07, -9.66, 9.555], [-1.179, -4.83, 9.555], [4.085, -9.66, 9.555], [-2.951, -5.992, 9.925], [2.314, -10.822, 9.925], [2.204, -5.992, 9.925], [0.592, -3.668, 9.925], [0.811, -13.327, 9.925], [0.702, -8.497, 9.925], [-1.882, -8.502, 11.295], [-1.985, -3.672, 11.317], [3.288, -8.496, 11.323], [-0.363, -5.988, 11.296], [-0.497, -1.163, 11.325], [-0.266, -10.818, 11.32], [1.399, -4.829, 11.628], [-3.773, -4.815, 11.601], [1.524, -9.677, 11.606], [-1.122, -7.246, 12.471], [-1.244, -2.425, 12.513], [-1.012, -12.064, 12.513], [0.409, -3.453, 12.936], [0.629, -13.114, 12.925], [0.509, -8.303, 12.873], [-2.756, -6.189, 12.863], [2.486, -11.041, 12.932], [2.386, -6.202, 12.942], [-0.223, -6.203, 14.099], [-0.307, -1.365, 14.124], [-0.114, -11.038, 14.158], [-2.018, -8.282, 14.095], [-2.141, -3.461, 14.152], [3.093, -8.305, 14.119], [-3.644, -7.166, 14.437], [1.555, -12.089, 14.521], [1.397, -7.32, 14.447], [-1.183, -9.709, 15.432], [-1.058, -4.772, 15.43], [4.072, -9.67, 15.36], [-2.943, -5.925, 15.674], [2.341, -10.916, 15.757], [2.009, -6.112, 15.762], [0.811, -3.566, 15.736], [0.76, -13.281, 15.74], [0.692, -8.546, 15.697], [-2.154, -15.035, 17.79], [-2.458, -17.614, 17.997], [-3.794, -10.909, 17.717], [-4.152, -13.505, 17.767], [-4.505, -16.11, 17.997], [0.261, -13.853, 17.81], [-5.481, -6.828, 18.035], [-5.82, -9.446, 18.033], [-6.155, -12.035, 17.997], [-1.46, -9.778, 18.036], [-1.797, -12.394, 17.948], [-3.13, -5.749, 17.729], [-3.514, -8.336, 17.695], [-1.281, -13.829, 20.005], [-1.621, -16.392, 20.19], [-2.978, -9.706, 20.147], [-3.297, -12.319, 20.129], [-3.636, -14.892, 20.134], [-3.972, -17.51, 20.196], [-4.621, -5.607, 20.136], [-4.972, -8.216, 20.217], [-5.296, -10.831, 20.175], [-5.647, -13.413, 20.202], [-0.947, -11.202, 20.202], [-7.337, -9.354, 20.162], [-2.641, -7.125, 20.084], [-0.405, -12.576, 22.378], [-0.743, -15.176, 22.378], [-2.084, -8.489, 22.378], [-2.422, -11.09, 22.378], [-2.759, -13.69, 22.378], [-3.097, -16.291, 22.378], [-3.763, -4.402, 22.378], [-4.1, -7.003, 22.378], [-4.438, -9.604, 22.378], [-4.775, -12.204, 22.378], [-5.113, -14.805, 22.378], [-6.454, -8.118, 22.378], [-6.792, -10.718, 22.378], [-2.2, -15.053, 24.566], [-2.537, -17.653, 24.566], [-3.878, -10.966, 24.566], [-4.216, -13.567, 24.566], [-4.553, -16.167, 24.566], [0.154, -13.938, 24.566], [-5.557, -6.879, 24.566], [-5.895, -9.48, 24.566], [-6.232, -12.08, 24.566], [-1.524, -9.851, 24.566], [-1.862, -12.452, 24.566], [-3.203, -5.765, 24.566], [-3.541, -8.365, 24.566]]}, "structure_relaxed_by_DFT": {"cell_angstrom": [[-5.045, -4.83, 0.0], [5.374, -9.66, 0.0], [0.0, 0.0, 30.066]], "elements": ["O", "O", "O", "O", "O", "O", "In", "In", "In", "Ta", "Ta", "Ta", "O", "O", "O", "O", "O", "O", "O", "O", "O", "O", "O", "O", "Ta", "Ta", "Ta", "In", "In", "In", "O", "O", "O", "O", "O", "O", "O", "O", "O", "O", "O", "O", "In", "In", "In", "Ta", "Ta", "Ta", "O", "O", "O", "O", "O", "O", "O", "O", "O", "O", "O", "O", "Ta", "Ta", "Ta", "In", "In", "In", "O", "O", "O", "O", "O", "O", "Rh", "Rh", "Rh", "Rh", "Rh", "Rh", "Rh", "Rh", "Rh", "Rh", "Rh", "Rh", "Rh", "Rh", "Rh", "Rh", "Rh", "Rh", "Rh", "Rh", "Rh", "Rh", "Rh", "Rh", "Rh", "Rh", "Rh", "Rh", "Rh", "Rh", "Rh", "Rh", "Rh", "Rh", "Rh", "Rh", "Rh", "Rh", "Rh", "Rh", "Rh", "Rh", "Rh", "Rh", "Rh", "Rh", "Rh", "Rh", "Rh", "Rh", "Rh", "Rh"], "positions_angstrom": [[-2.074, -8.403, 5.5], [-2.184, -3.574, 5.5], [3.08, -8.403, 5.5], [-0.171, -6.083, 5.501], [-0.28, -1.253, 5.501], [-0.061, -10.913, 5.501], [1.401, -4.828, 6.025], [-3.754, -4.828, 6.025], [1.51, -9.658, 6.025], [-1.123, -7.243, 6.626], [-1.232, -2.413, 6.626], [-1.013, -12.073, 6.626], [0.352, -3.476, 7.151], [0.571, -13.135, 7.151], [0.461, -8.306, 7.151], [-2.707, -6.182, 7.151], [2.557, -11.011, 7.151], [2.448, -6.182, 7.151], [-0.166, -6.201, 8.292], [-0.276, -1.372, 8.292], [-0.057, -11.031, 8.292], [-2.081, -8.287, 8.292], [-2.19, -3.458, 8.292], [3.074, -8.287, 8.292], [-3.701, -7.245, 8.741], [1.563, -12.075, 8.741], [1.454, -7.245, 8.741], [-1.07, -9.66, 9.555], [-1.179, -4.83, 9.555], [4.085, -9.66, 9.555], [-2.951, -5.992, 9.925], [2.314, -10.822, 9.925], [2.204, -5.992, 9.925], [0.592, -3.668, 9.925], [0.811, -13.327, 9.925], [0.702, -8.497, 9.925], [-1.886, -8.497, 11.271], [-1.987, -3.661, 11.291], [3.285, -8.491, 11.299], [-0.362, -5.989, 11.272], [-0.49, -1.162, 11.3], [-0.262, -10.825, 11.293], [1.399, -4.829, 11.647], [-3.77, -4.814, 11.62], [1.52, -9.672, 11.62], [-1.124, -7.244, 12.464], [-1.235, -2.424, 12.502], [-1.016, -12.062, 12.502], [0.4, -3.452, 12.925], [0.62, -13.115, 12.918], [0.5, -8.301, 12.862], [-2.748, -6.185, 12.859], [2.502, -11.029, 12.918], [2.397, -6.2, 12.93], [-0.214, -6.2, 14.067], [-0.303, -1.356, 14.102], [-0.103, -11.026, 14.118], [-2.03, -8.28, 14.066], [-2.148, -3.459, 14.112], [3.095, -8.303, 14.098], [-3.65, -7.167, 14.455], [1.562, -12.071, 14.495], [1.399, -7.319, 14.459], [-1.182, -9.701, 15.409], [-1.067, -4.779, 15.404], [4.089, -9.653, 15.354], [-2.95, -5.922, 15.667], [2.332, -10.903, 15.745], [1.998, -6.102, 15.748], [0.812, -3.569, 15.731], [0.794, -13.251, 15.736], [0.695, -8.551, 15.679], [-2.178, -15.046, 17.734], [-2.49, -17.622, 17.97], [-3.806, -10.917, 17.748], [-4.183, -13.514, 17.794], [-4.518, -16.125, 17.974], [0.23, -13.862, 17.769], [-5.515, -6.836, 17.984], [-5.856, -9.45, 17.99], [-6.182, -12.045, 17.963], [-1.474, -9.796, 17.999], [-1.817, -12.413, 17.931], [-3.15, -5.756, 17.759], [-3.539, -8.342, 17.751], [-1.282, -13.833, 19.985], [-1.611, -16.405, 20.15], [-2.962, -9.71, 20.12], [-3.284, -12.325, 20.112], [-3.634, -14.917, 20.116], [-3.968, -17.518, 20.162], [-4.624, -5.623, 20.089], [-4.972, -8.225, 20.15], [-5.289, -10.838, 20.111], [-5.64, -13.42, 20.14], [-0.944, -11.209, 20.157], [-7.328, -9.354, 20.133], [-2.623, -7.126, 20.077], [-0.402, -12.591, 22.34], [-0.74, -15.192, 22.34], [-2.081, -8.504, 22.34], [-2.418, -11.105, 22.34], [-2.756, -13.706, 22.34], [-3.094, -16.306, 22.34], [-3.76, -4.418, 22.34], [-4.097, -7.018, 22.34], [-4.435, -9.619, 22.34], [-4.772, -12.22, 22.34], [-5.11, -14.82, 22.34], [-6.451, -8.133, 22.34], [-6.789, -10.733, 22.34], [-2.197, -15.068, 24.527], [-2.534, -17.668, 24.527], [-3.875, -10.981, 24.527], [-4.213, -13.582, 24.527], [-4.55, -16.182, 24.527], [0.157, -13.953, 24.527], [-5.554, -6.894, 24.527], [-5.892, -9.495, 24.527], [-6.229, -12.096, 24.527], [-1.521, -9.866, 24.527], [-1.859, -12.467, 24.527], [-3.2, -5.78, 24.527], [-3.538, -8.38, 24.527]]}, "run_times": ["search of a film's placings with PET-MAD (124 atoms): 101 s on 16 vCPUs (AMD EPYC).", "r²SCAN+rVV10 relaxation of a slab, 5 runs (52 to 124 atoms): 44 to 565 s each on 16 vCPUs (AMD EPYC, Intel Xeon).", "r²SCAN+rVV10 levels of a slab (124 atoms): 281 s on 16 vCPUs (AMD EPYC)."]}